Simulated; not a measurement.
{"formula": "Sc2Rh", "space_group": "Fd-3m", "property": "electric field gradients and quadrupole couplings", "method": {"name": "r²SCAN", "program": "dft", "known_error": "In our tests on 74 crystals, 83 quadrupole couplings of various elements lay typically 10% from the measured ones, and within 25% four times in five, though small ones can be far off."}, "notes": ["The gradients are for atoms at rest. Vzz is the tensor's principal value of largest size. A coupling is the size of eQVzz/h, for the isotope's tabulated quadrupole moment Q (Stone, IAEA, INDC(NDS)-0833, 2021). A site's number counts its element's sites in the structure's order."], "caution": "Some of these results are doubtful; see the notes after them.", "structure": {"origin_choice": 2, "cell": {"a": 12.278}, "sites": [["Sc", "16c", 0, 0, 0], ["Sc", "48f", 0.4389, 0.125, 0.125], ["Rh", "32e", 0.2153, 0.2153, 0.2153]], "relaxed_in": "r²SCAN", "starting_structure": "a calculated one from the Alexandria database"}, "values": {"sites": {"Sc1": {"Vzz_1e21_V_per_m2": -0.14, "asymmetry": 0.0, "Vzz_axis": "along ⟨111⟩", "isotope": "45Sc", "quadrupole_coupling_size_MHz": 0.733, "highest_NQR_line_MHz": 0.157}, "Sc2": {"Vzz_1e21_V_per_m2": -3.84, "asymmetry": 0.41, "Vzz_axis": "along ⟨110⟩ (towards a neighbouring Rh)", "isotope": "45Sc", "quadrupole_coupling_size_MHz": 20.4, "highest_NQR_line_MHz": 4.3}, "Rh": {"Vzz_1e21_V_per_m2": -0.53, "asymmetry": 0.0}}}, "ground_state": {"method": "r²SCAN", "program": "dft", "energy_above_hull_meV_per_atom": 28, "magnetic_order": "none"}, "notes_on_the_results": {"notes": ["At Rh, a coarser mesh of k-points may change the gradient by up to a quarter, or by 0.04 × 10²¹ V/m² where it is small."]}, "run_times": {"this_property": ["r²SCAN single point with electric field gradients (24 atoms, 432 k-points): 16 s on 16 vCPUs (Intel Xeon).", "r²SCAN single point with electric field gradients (24 atoms, 6×6×6 k-mesh): 35 s on 4 vCPUs (Intel Xeon).", "Together these used 6.6 vCPU-minutes."]}}